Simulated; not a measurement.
{"formula": "LaY3N4", "space_group": "P2/c", "property": "electric field gradients and quadrupole couplings", "method": {"name": "r²SCAN", "program": "dft", "known_error": "In our tests on 74 crystals, 83 quadrupole couplings of various elements lay typically 10% from the measured ones, and within 25% four times in five, though small ones can be far off."}, "notes": ["The gradients are for atoms at rest. Vzz is the tensor's principal value of largest size. A coupling is the size of eQVzz/h, for the isotope's tabulated quadrupole moment Q (Stone, IAEA, INDC(NDS)-0833, 2021). A site's number counts its element's sites in the structure's order."], "caution": "Some of these results are doubtful; see the notes after them.", "structure": {"cell": {"a": 6.129, "b": 7.083, "c": 6.119, "beta": 109.52}, "sites": [["La", "2e", 0, 0.1265, 0.25], ["Y", "2e", 0, 0.6212, 0.25], ["Y", "2f", 0.5, 0.3769, 0.25], ["Y", "2f", 0.5, 0.8692, 0.25], ["N", "4g", 0.2522, 0.3808, 0.5077], ["N", "4g", 0.2628, 0.1343, 0.9966]], "relaxed_in": "r²SCAN", "starting_structure": "a calculated one from the Alexandria database"}, "values": {"sites": {"La": {"Vzz_1e21_V_per_m2": 3.54, "asymmetry": 0.1, "isotope": "139La", "quadrupole_coupling_size_MHz": 17.6, "highest_NQR_line_MHz": 3.77}, "Y1": {"Vzz_1e21_V_per_m2": 1.67, "asymmetry": 0.96}, "Y2": {"Vzz_1e21_V_per_m2": 5.36, "asymmetry": 0.1}, "Y3": {"Vzz_1e21_V_per_m2": -6.08, "asymmetry": 0.42}, "N1": {"Vzz_1e21_V_per_m2": -1.08, "asymmetry": 0.31, "Vzz_axis": "along its bonds to La and Y", "isotope": "14N", "quadrupole_coupling_size_MHz": 0.535, "highest_NQR_line_MHz": 0.442}, "N2": {"Vzz_1e21_V_per_m2": 1.38, "asymmetry": 0.19, "Vzz_axis": "towards a neighbouring Y", "isotope": "14N", "quadrupole_coupling_size_MHz": 0.68, "highest_NQR_line_MHz": 0.542}}}, "ground_state": {"method": "r²SCAN", "program": "dft", "energy_above_hull_meV_per_atom": 44, "magnetic_order": "none"}, "notes_on_the_results": {"notes": ["By Löwdin's projections, N1's p orbital along the axis of Vzz holds 1.43 electrons, and the two across it 1.42 each on average; N2's p orbital along the axis of Vzz holds 1.40 electrons, and the two across it 1.42 each on average. These counts move charge from anions to cations, so they compare only between sites with like neighbours, and to about 0.03 electron. In our tests an imbalance of under 0.2 electron followed the gradient poorly.", "Where the asymmetry is near 1, Vzz's sign and axis say little.", "The remaining notes are on the crystal's structure and ground state.", "At its size, the gap in r²SCAN is typically 20 to 40% too narrow, by our tests, and can be under half the real one."]}, "run_times": {"this_property": ["r²SCAN single point with electric field gradients (16 atoms, 144 k-points): 7 s on 16 vCPUs (AMD EPYC).", "r²SCAN single point (16 atoms, 144 k-points): 9 s on 16 vCPUs (AMD EPYC).", "Together these used 4.3 vCPU-minutes."]}}